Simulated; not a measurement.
{"material": "monolayer MoSe₂ on VN(100)", "family": "contacts to monolayer semiconductors", "design": {"channel": "MoSe2", "contact": "VN", "face": null}, "system": "monolayer MoSe₂ on VN(100)", "channel": "MoSe₂", "contact": "VN", "contact_structure": "rock salt", "contact_face": "(100)", "method": "One unstrained sheet on a slab of the contact, relaxed in r²SCAN+rVV10 by our DFT code, with 0.1 eV of Gaussian smearing, from a structure that the learned potential PET-MAD had chosen and relaxed. The free sheet's HSE06 band edges, with spin–orbit shifts from r²SCAN in VASP, are placed by the electrostatic potential at the sheet's innermost atoms. The values are the cells' weighted mean.", "check_against_measurements": {"summary": "Against published spectra of 18 monolayers on clean conductors (such as those of Bruix et al.), hole barriers were 0.20 eV off (root mean square, and 0.64 at worst), and the change from one channel to another 0.13 eV off, while three monolayer transistors' electron barriers (Xing et al. and Liu et al.) were 0.16 to 0.63 eV under the calculated ones. The change from one contact to another is much less sure: in those spectra it was 0.23 eV off, no better than predicting no change (0.20), and in devices, mostly of thicker flakes that were calculated as one sheet, it was 0.34 eV off against 0.42, a gain that rests on one laboratory's series, with only 5 of 14 large calculated changes measured at half their size or more. One more measured contact gave no result, as its relaxation didn't settle. A later comparison, with one spectrum each of MoSSe, WSSe, PtTe₂, phosphorene, arsenene and PbI₂ (such as that of Sakano et al.), was worse: their hole barriers were 0.38 eV off (0.73 for phosphorene), and a change of channel 0.41 eV, against 0.73 for predicting none. Beyond those, only the dichalcogenides of Mo and W, PtSe₂, InSe and GaSe were compared. The other properties, the metallic compounds and most of the other contacts weren't.", "properties": {"electron barrier": {"bar": "missed, with an error of 0.23 eV in a change of contact in spectra, against 0.20 for predicting no change, though it met the bar in devices and, over all the spectra, for a change of channel", "least_change_taken_as_resolved": "0.45 eV"}, "hole barrier": {"bar": "missed, with an error of 0.23 eV in a change of contact in spectra, against 0.20 for predicting no change, though it met the bar in devices and, over all the spectra, for a change of channel", "least_change_taken_as_resolved": "0.45 eV"}}, "failed": {"a barrier's change between two contacts, against spectra": "an error in a change of 0.23 eV, against a bar of 0.40 and 0.20 for predicting no change, though it beat that against devices"}}, "limits": "This is an ideal, clean and static contact to an undoped sheet, unlike a metal that is evaporated straight onto one. The free sheet's edges are moved rigidly, which leaves out the contact's screening of the gap and the mixing of their states. Barriers read from transistors can be far lower. Only pure Fe, Co and Ni have spin, and no charge density wave is looked for, though a contact's free top layer can relax into one. The sheet can shift one thin slab's work function by up to about 0.3 eV.", "definitions": "The electron barrier is the sheet's conduction edge less the Fermi level, and the hole barrier the Fermi level less its valence edge. The spacing is between the two facing planes of atoms. The work of separation parts the two without letting either relax.", "free_sheet": {"structure": "2H", "lattice_A": [3.304, 3.304], "ionisation_energy_eV": 5.622, "electron_affinity_eV": 3.817}, "values": {"electron_barrier_eV": 0.348, "hole_barrier_eV": 1.457, "work_function_of_slab_underside_eV": 3.787, "vacuum_level_change_on_adding_sheet_eV": 0.392, "rigid_work_of_separation_J_per_m2": 0.65, "spacing_between_outer_planes_A": 2.907}, "cells": [{"contact_thickness": "5 planes", "contact_strains": [-0.001, -0.0112], "area_A2": 66.16, "weight": 0.5, "values": {"electron_barrier_eV": 0.384, "hole_barrier_eV": 1.421, "work_function_of_slab_underside_eV": 3.801, "vacuum_level_change_on_adding_sheet_eV": 0.416, "rigid_work_of_separation_J_per_m2": 0.638, "spacing_between_outer_planes_A": 2.927}, "largest_force_eV_per_A": 0.025, "structure_from_learned_potential": {"cell_A": [[0.0, 5.722, 0.0], [-11.563, -2.861, 0.0], [0.0, 0.0, 28.544]], "symbols": ["Mo", "Se", "Se", "Mo", "Se", "Se", "Mo", "Se", "Se", "Mo", "Se", "Se", "Mo", "Se", "Se", "Mo", "Se", "Se", "Mo", "Se", "Se", "V", "V", "V", "V", "V", "V", "V", "V", "N", "N", "N", "N", "N", "N", "N", "N", "V", "V", "V", "V", "V", "V", "V", "V", "N", "N", "N", "N", "N", "N", "N", "N", "V", "V", "V", "V", "V", "V", "V", "V", "N", "N", "N", "N", "N", "N", "N", "N", "V", "V", "V", "V", "V", "V", "V", "V", "N", "N", "N", "N", "N", "N", "N", "N", "V", "V", "V", "V", "V", "V", "V", "V", "N", "N", "N", "N", "N", "N", "N", "N"], "positions_A": [[-17.383, 0.987, 19.881], [-17.384, 2.889, 21.544], [-17.378, 2.878, 18.211], [-14.07, 0.986, 19.861], [-14.078, 2.888, 21.525], [-14.111, 2.888, 18.204], [-15.739, 3.835, 19.866], [-15.721, 5.749, 21.529], [-15.727, 5.742, 18.25], [-10.762, 0.985, 19.843], [-10.789, 2.888, 21.511], [-10.808, 2.89, 18.205], [-12.443, 3.843, 19.844], [-12.414, 5.749, 21.511], [-12.397, 5.749, 18.211], [-7.464, 0.974, 19.863], [-7.485, 2.888, 21.526], [-7.478, 2.882, 18.251], [-9.137, 3.848, 19.857], [-9.125, 5.75, 21.522], [-9.09, 5.75, 18.203], [0.212, 0.015, 15.256], [-2.87, 0.122, 15.259], [-5.743, -0.169, 15.26], [-8.716, 0.136, 15.262], [-0.204, 2.862, 15.25], [-2.898, 2.82, 15.207], [-5.825, 2.84, 15.207], [-8.588, 2.842, 15.212], [-10.095, -1.397, 15.381], [-1.434, 1.414, 15.425], [-4.356, 1.417, 15.408], [-7.207, 1.405, 15.415], [-10.113, 1.439, 15.421], [-1.454, 4.318, 15.38], [-4.316, 4.258, 15.391], [-7.227, -1.437, 15.401], [-10.118, 1.43, 13.315], [-1.445, 4.292, 13.315], [-4.336, 4.292, 13.315], [-7.227, -1.43, 13.315], [-10.118, -1.43, 13.315], [-1.445, 1.43, 13.315], [-4.336, 1.43, 13.315], [-7.227, 1.43, 13.315], [-8.672, 2.861, 13.339], [-11.563, 2.861, 13.339], [-2.891, 0.0, 13.339], [-5.781, 0.0, 13.339], [-8.672, 0.0, 13.339], [-11.563, 0.0, 13.339], [-2.891, 2.861, 13.339], [-5.781, 2.861, 13.339], [-8.672, 0.0, 11.378], [-11.563, 0.0, 11.378], [-2.891, 2.861, 11.378], [-5.781, 2.861, 11.378], [-8.672, 2.861, 11.378], [-11.563, 2.861, 11.378], [-2.891, 0.0, 11.378], [-5.781, 0.0, 11.378], [-7.227, 1.43, 11.202], [-10.118, 1.43, 11.202], [-1.445, 4.292, 11.202], [-4.336, 4.292, 11.202], [-7.227, -1.43, 11.202], [-10.118, -1.43, 11.202], [-1.445, 1.43, 11.202], [-4.336, 1.43, 11.202], [-7.227, -1.43, 9.051], [-10.118, -1.43, 9.051], [-1.445, 1.43, 9.051], [-4.336, 1.43, 9.051], [-7.227, 1.43, 9.051], [-10.118, 1.43, 9.051], [-1.445, 4.292, 9.051], [-4.336, 4.292, 9.051], [-5.781, 0.0, 9.213], [-8.672, 0.0, 9.213], [0.0, 2.861, 9.213], [-2.891, 2.861, 9.213], [-5.781, 2.861, 9.213], [-8.672, 2.861, 9.213], [0.0, 5.722, 9.213], [-2.891, 0.0, 9.213], [-5.781, 2.861, 7.261], [-8.672, 2.861, 7.261], [0.0, 0.0, 7.261], [-2.891, 0.0, 7.261], [-5.781, 0.0, 7.261], [-8.672, 0.0, 7.261], [0.0, 2.861, 7.261], [-2.891, 2.861, 7.261], [-4.336, 4.292, 7.0], [-7.227, -1.43, 7.0], [-10.118, -1.43, 7.0], [-1.445, 1.43, 7.0], [-4.336, 1.43, 7.0], [-7.227, 1.43, 7.0], [-10.118, 1.43, 7.0], [-1.445, 4.292, 7.0]]}, "structure_after_dft": {"cell_A": [[0.0, 5.722, 0.0], [-11.563, -2.861, 0.0], [0.0, 0.0, 28.544]], "symbols": ["Mo", "Se", "Se", "Mo", "Se", "Se", "Mo", "Se", "Se", "Mo", "Se", "Se", "Mo", "Se", "Se", "Mo", "Se", "Se", "Mo", "Se", "Se", "V", "V", "V", "V", "V", "V", "V", "V", "N", "N", "N", "N", "N", "N", "N", "N", "V", "V", "V", "V", "V", "V", "V", "V", "N", "N", "N", "N", "N", "N", "N", "N", "V", "V", "V", "V", "V", "V", "V", "V", "N", "N", "N", "N", "N", "N", "N", "N", "V", "V", "V", "V", "V", "V", "V", "V", "N", "N", "N", "N", "N", "N", "N", "N", "V", "V", "V", "V", "V", "V", "V", "V", "N", "N", "N", "N", "N", "N", "N", "N"], "positions_A": [[-17.371, 0.985, 19.881], [-17.37, 2.888, 21.538], [-17.368, 2.885, 18.205], [-14.058, 0.985, 19.877], [-14.071, 2.889, 21.535], [-14.089, 2.888, 18.205], [-15.722, 3.84, 19.876], [-15.714, 5.752, 21.534], [-15.708, 5.746, 18.226], [-10.752, 0.982, 19.873], [-10.771, 2.889, 21.532], [-10.791, 2.887, 18.213], [-12.425, 3.843, 19.873], [-12.406, 5.751, 21.532], [-12.388, 5.748, 18.215], [-7.454, 0.979, 19.876], [-7.464, 2.891, 21.534], [-7.472, 2.884, 18.225], [-9.12, 3.846, 19.876], [-9.106, 5.75, 21.535], [-9.087, 5.749, 18.206], [0.094, -0.031, 15.195], [-2.868, 0.123, 15.21], [-5.764, 0.025, 15.21], [-8.698, 0.123, 15.21], [-0.09, 2.829, 15.193], [-2.899, 2.808, 15.168], [-5.795, 2.794, 15.168], [-8.668, 2.809, 15.168], [-10.095, -1.423, 15.363], [-1.412, 1.414, 15.407], [-4.347, 1.431, 15.425], [-7.217, 1.418, 15.421], [-10.15, 1.413, 15.409], [-1.468, 4.298, 15.36], [-4.337, 4.294, 15.342], [-7.225, -1.432, 15.341], [-10.118, 1.43, 13.291], [-1.445, 4.292, 13.291], [-4.336, 4.292, 13.291], [-7.227, -1.43, 13.291], [-10.118, -1.43, 13.291], [-1.445, 1.43, 13.291], [-4.336, 1.43, 13.291], [-7.227, 1.43, 13.291], [-8.672, 2.861, 13.278], [-11.563, 2.861, 13.278], [-2.891, 0.0, 13.278], [-5.781, 0.0, 13.278], [-8.672, 0.0, 13.278], [-11.563, 0.0, 13.278], [-2.891, 2.861, 13.278], [-5.781, 2.861, 13.278], [-8.672, 0.0, 11.268], [-11.563, 0.0, 11.268], [-2.891, 2.861, 11.268], [-5.781, 2.861, 11.268], [-8.672, 2.861, 11.268], [-11.563, 2.861, 11.268], [-2.891, 0.0, 11.268], [-5.781, 0.0, 11.268], [-7.227, 1.43, 11.207], [-10.118, 1.43, 11.207], [-1.445, 4.292, 11.207], [-4.336, 4.292, 11.207], [-7.227, -1.43, 11.207], [-10.118, -1.43, 11.207], [-1.445, 1.43, 11.207], [-4.336, 1.43, 11.207], [-7.227, -1.43, 9.108], [-10.118, -1.43, 9.108], [-1.445, 1.43, 9.108], [-4.336, 1.43, 9.108], [-7.227, 1.43, 9.108], [-10.118, 1.43, 9.108], [-1.445, 4.292, 9.108], [-4.336, 4.292, 9.108], [-5.781, 0.0, 9.194], [-8.672, 0.0, 9.194], [0.0, 2.861, 9.194], [-2.891, 2.861, 9.194], [-5.781, 2.861, 9.194], [-8.672, 2.861, 9.194], [0.0, 5.722, 9.194], [-2.891, 0.0, 9.194], [-5.781, 2.861, 7.272], [-8.672, 2.861, 7.272], [0.0, 0.0, 7.272], [-2.891, 0.0, 7.272], [-5.781, 0.0, 7.272], [-8.672, 0.0, 7.272], [0.0, 2.861, 7.272], [-2.891, 2.861, 7.272], [-4.336, 4.292, 7.001], [-7.227, -1.43, 7.001], [-10.118, -1.43, 7.001], [-1.445, 1.43, 7.001], [-4.336, 1.43, 7.001], [-7.227, 1.43, 7.001], [-10.118, 1.43, 7.001], [-1.445, 4.292, 7.001]]}}, {"contact_thickness": "6 planes", "contact_strains": [-0.001, -0.0112], "area_A2": 66.16, "weight": 0.5, "values": {"electron_barrier_eV": 0.312, "hole_barrier_eV": 1.493, "work_function_of_slab_underside_eV": 3.773, "vacuum_level_change_on_adding_sheet_eV": 0.369, "rigid_work_of_separation_J_per_m2": 0.662, "spacing_between_outer_planes_A": 2.887}, "largest_force_eV_per_A": 0.022, "structure_from_learned_potential": {"cell_A": [[0.0, 5.722, 0.0], [-11.563, -2.861, 0.0], [0.0, 0.0, 30.849]], "symbols": ["Mo", "Se", "Se", "Mo", "Se", "Se", "Mo", "Se", "Se", "Mo", "Se", "Se", "Mo", "Se", "Se", "Mo", "Se", "Se", "Mo", "Se", "Se", "V", "V", "V", "V", "V", "V", "V", "V", "N", "N", "N", "N", "N", "N", "N", "N", "V", "V", "V", "V", "V", "V", "V", "V", "N", "N", "N", "N", "N", "N", "N", "N", "V", "V", "V", "V", "V", "V", "V", "V", "N", "N", "N", "N", "N", "N", "N", "N", "V", "V", "V", "V", "V", "V", "V", "V", "N", "N", "N", "N", "N", "N", "N", "N", "V", "V", "V", "V", "V", "V", "V", "V", "N", "N", "N", "N", "N", "N", "N", "N", "V", "V", "V", "V", "V", "V", "V", "V", "N", "N", "N", "N", "N", "N", "N", "N"], "positions_A": [[-14.306, 3.787, 22.178], [-14.31, 5.685, 23.849], [-14.316, 5.689, 20.515], [-10.999, 3.78, 22.174], [-11.009, 5.684, 23.84], [-11.029, 5.684, 20.527], [-12.665, 6.635, 22.177], [-12.654, 8.547, 23.835], [-12.647, 8.539, 20.541], [-7.691, 3.775, 22.175], [-7.704, 5.685, 23.834], [-7.712, 5.679, 20.537], [-9.361, 6.638, 22.174], [-9.349, 8.544, 23.837], [-9.328, 8.544, 20.532], [-4.396, 3.772, 22.179], [-4.399, 5.687, 23.835], [-4.396, 5.676, 20.553], [-6.052, 6.647, 22.176], [-6.048, 8.545, 23.847], [-6.033, 8.55, 20.514], [0.017, 0.033, 17.375], [-2.949, 0.042, 17.365], [-5.734, 0.041, 17.366], [-8.698, 0.035, 17.382], [0.073, 2.793, 17.413], [-2.919, 2.794, 17.422], [-5.771, 2.792, 17.422], [-8.761, 2.8, 17.406], [-10.086, -1.446, 17.623], [-1.439, 1.418, 17.591], [-4.343, 1.425, 17.66], [-7.246, 1.42, 17.589], [-10.157, 1.415, 17.62], [-1.453, 4.287, 17.502], [-4.342, 4.282, 17.565], [-7.229, -1.436, 17.503], [-10.118, 1.43, 15.59], [-1.445, 4.292, 15.59], [-4.336, 4.292, 15.59], [-7.227, -1.43, 15.59], [-10.118, -1.43, 15.59], [-1.445, 1.43, 15.59], [-4.336, 1.43, 15.59], [-7.227, 1.43, 15.59], [-8.672, 2.861, 15.409], [-11.563, 2.861, 15.409], [-2.891, 0.0, 15.409], [-5.781, 0.0, 15.409], [-8.672, 0.0, 15.409], [-11.563, 0.0, 15.409], [-2.891, 2.861, 15.409], [-5.781, 2.861, 15.409], [-8.672, 0.0, 13.226], [-11.563, 0.0, 13.226], [-2.891, 2.861, 13.226], [-5.781, 2.861, 13.226], [-8.672, 2.861, 13.226], [-11.563, 2.861, 13.226], [-2.891, 0.0, 13.226], [-5.781, 0.0, 13.226], [-7.227, 1.43, 13.413], [-10.118, 1.43, 13.413], [-1.445, 4.292, 13.413], [-4.336, 4.292, 13.413], [-7.227, -1.43, 13.413], [-10.118, -1.43, 13.413], [-1.445, 1.43, 13.413], [-4.336, 1.43, 13.413], [-7.227, -1.43, 11.408], [-10.118, -1.43, 11.408], [-1.445, 1.43, 11.408], [-4.336, 1.43, 11.408], [-7.227, 1.43, 11.408], [-10.118, 1.43, 11.408], [-1.445, 4.292, 11.408], [-4.336, 4.292, 11.408], [-5.781, 0.0, 11.2], [-8.672, 0.0, 11.2], [0.0, 2.861, 11.2], [-2.891, 2.861, 11.2], [-5.781, 2.861, 11.2], [-8.672, 2.861, 11.2], [0.0, 5.722, 11.2], [-2.891, 0.0, 11.2], [-5.781, 2.861, 9.048], [-8.672, 2.861, 9.048], [0.0, 0.0, 9.048], [-2.891, 0.0, 9.048], [-5.781, 0.0, 9.048], [-8.672, 0.0, 9.048], [0.0, 2.861, 9.048], [-2.891, 2.861, 9.048], [-4.336, 4.292, 9.202], [-7.227, -1.43, 9.202], [-10.118, -1.43, 9.202], [-1.445, 1.43, 9.202], [-4.336, 1.43, 9.202], [-7.227, 1.43, 9.202], [-10.118, 1.43, 9.202], [-1.445, 4.292, 9.202], [-4.336, 1.43, 7.257], [-7.227, 1.43, 7.257], [-10.118, 1.43, 7.257], [-1.445, 4.292, 7.257], [-4.336, 4.292, 7.257], [-7.227, -1.43, 7.257], [-10.118, -1.43, 7.257], [-1.445, 1.43, 7.257], [-2.891, 2.861, 7.0], [-5.781, 2.861, 7.0], [-8.672, 2.861, 7.0], [-11.563, 2.861, 7.0], [-2.891, 0.0, 7.0], [-5.781, 0.0, 7.0], [-8.672, 0.0, 7.0], [-11.563, 0.0, 7.0]]}, "structure_after_dft": {"cell_A": [[0.0, 5.722, 0.0], [-11.563, -2.861, 0.0], [0.0, 0.0, 30.849]], "symbols": ["Mo", "Se", "Se", "Mo", "Se", "Se", "Mo", "Se", "Se", "Mo", "Se", "Se", "Mo", "Se", "Se", "Mo", "Se", "Se", "Mo", "Se", "Se", "V", "V", "V", "V", "V", "V", "V", "V", "N", "N", "N", "N", "N", "N", "N", "N", "V", "V", "V", "V", "V", "V", "V", "V", "N", "N", "N", "N", "N", "N", "N", "N", "V", "V", "V", "V", "V", "V", "V", "V", "N", "N", "N", "N", "N", "N", "N", "N", "V", "V", "V", "V", "V", "V", "V", "V", "N", "N", "N", "N", "N", "N", "N", "N", "V", "V", "V", "V", "V", "V", "V", "V", "N", "N", "N", "N", "N", "N", "N", "N", "V", "V", "V", "V", "V", "V", "V", "V", "N", "N", "N", "N", "N", "N", "N", "N"], "positions_A": [[-14.298, 3.809, 22.093], [-14.305, 5.707, 23.756], [-14.312, 5.712, 20.423], [-10.987, 3.804, 22.095], [-11.006, 5.707, 23.755], [-11.028, 5.706, 20.431], [-12.658, 6.66, 22.095], [-12.646, 8.572, 23.751], [-12.625, 8.563, 20.444], [-7.686, 3.799, 22.095], [-7.701, 5.71, 23.751], [-7.726, 5.702, 20.442], [-9.36, 6.663, 22.095], [-9.34, 8.569, 23.754], [-9.315, 8.566, 20.434], [-4.39, 3.798, 22.095], [-4.392, 5.713, 23.749], [-4.396, 5.702, 20.447], [-6.051, 6.669, 22.093], [-6.039, 8.568, 23.756], [-6.028, 8.572, 20.424], [-0.061, 0.008, 17.433], [-2.91, 0.053, 17.418], [-5.749, 0.044, 17.42], [-8.601, -0.008, 17.439], [0.069, 2.825, 17.457], [-2.865, 2.848, 17.464], [-5.815, 2.84, 17.463], [-8.739, 2.832, 17.452], [-10.1, -1.445, 17.658], [-1.437, 1.444, 17.671], [-4.335, 1.459, 17.674], [-7.236, 1.436, 17.667], [-10.131, 1.415, 17.65], [-1.453, 4.29, 17.632], [-4.333, 4.299, 17.627], [-7.211, -1.438, 17.638], [-10.118, 1.43, 15.616], [-1.445, 4.292, 15.616], [-4.336, 4.292, 15.616], [-7.227, -1.43, 15.616], [-10.118, -1.43, 15.616], [-1.445, 1.43, 15.616], [-4.336, 1.43, 15.616], [-7.227, 1.43, 15.616], [-8.672, 2.861, 15.471], [-11.563, 2.861, 15.471], [-2.891, 0.0, 15.471], [-5.781, 0.0, 15.471], [-8.672, 0.0, 15.471], [-11.563, 0.0, 15.471], [-2.891, 2.861, 15.471], [-5.781, 2.861, 15.471], [-8.672, 0.0, 13.284], [-11.563, 0.0, 13.284], [-2.891, 2.861, 13.284], [-5.781, 2.861, 13.284], [-8.672, 2.861, 13.284], [-11.563, 2.861, 13.284], [-2.891, 0.0, 13.284], [-5.781, 0.0, 13.284], [-7.227, 1.43, 13.471], [-10.118, 1.43, 13.471], [-1.445, 4.292, 13.471], [-4.336, 4.292, 13.471], [-7.227, -1.43, 13.471], [-10.118, -1.43, 13.471], [-1.445, 1.43, 13.471], [-4.336, 1.43, 13.471], [-7.227, -1.43, 11.459], [-10.118, -1.43, 11.459], [-1.445, 1.43, 11.459], [-4.336, 1.43, 11.459], [-7.227, 1.43, 11.459], [-10.118, 1.43, 11.459], [-1.445, 4.292, 11.459], [-4.336, 4.292, 11.459], [-5.781, 0.0, 11.259], [-8.672, 0.0, 11.259], [0.0, 2.861, 11.259], [-2.891, 2.861, 11.259], [-5.781, 2.861, 11.259], [-8.672, 2.861, 11.259], [0.0, 5.722, 11.259], [-2.891, 0.0, 11.259], [-5.781, 2.861, 9.124], [-8.672, 2.861, 9.124], [0.0, 0.0, 9.124], [-2.891, 0.0, 9.124], [-5.781, 0.0, 9.124], [-8.672, 0.0, 9.124], [0.0, 2.861, 9.124], [-2.891, 2.861, 9.124], [-4.336, 4.292, 9.263], [-7.227, -1.43, 9.263], [-10.118, -1.43, 9.263], [-1.445, 1.43, 9.263], [-4.336, 1.43, 9.263], [-7.227, 1.43, 9.263], [-10.118, 1.43, 9.263], [-1.445, 4.292, 9.263], [-4.336, 1.43, 7.318], [-7.227, 1.43, 7.318], [-10.118, 1.43, 7.318], [-1.445, 4.292, 7.318], [-4.336, 4.292, 7.318], [-7.227, -1.43, 7.318], [-10.118, -1.43, 7.318], [-1.445, 1.43, 7.318], [-2.891, 2.861, 7.04], [-5.781, 2.861, 7.04], [-8.672, 2.861, 7.04], [-11.563, 2.861, 7.04], [-2.891, 0.0, 7.04], [-5.781, 0.0, 7.04], [-8.672, 0.0, 7.04], [-11.563, 0.0, 7.04]]}}], "run_times": ["starting structure from the learned potential PET-MAD, 2 runs (101 to 117 atoms): 65 to 81 s each on 16 vCPUs (AMD EPYC).", "r²SCAN+rVV10 relaxation in our DFT code, 2 runs (101 to 117 atoms): 318 to 361 s each on 60 vCPUs (AMD EPYC).", "r²SCAN+rVV10 single point in our DFT code, 2 runs (101 to 117 atoms): 147 to 207 s each on 60 vCPUs (AMD EPYC).", "r²SCAN+rVV10 single points on the whole and its two parts in our DFT code, 2 runs (101 to 117 atoms): 395 to 788 s each on 60 vCPUs (Intel Xeon)."]}